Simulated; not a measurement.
{"material": "amorphous Ge₃₉As₂₄Se₃₇", "family": "selector and phase-change alloys", "design": {"base": "As", "second": "Ge", "second_percent": 39, "third": "Se", "third_percent": 37, "fourth": null, "fourth_percent": 0}, "nominal_atomic_percent": {"As": 24.0, "Ge": 39.0, "Se": 37.0}, "method": "One cell of this glass, which learned potentials quenched from the melt and DFT then relaxed. One cell's values scatter about the glass's. The melts were cooled under a load, which was chosen to bring six trial glasses near their measured densities. So fast a quench leaves more disorder than a real glass has, and the composition may really crystallise or unmix. VASP then calculated the cells in r²SCAN+rVV10 at one k-point, without spin. A cell counts as relaxed if no force is over 0.15 eV/Å. A learned potential proposes how the ions follow a strain or a field, and directions in which it slides are pinned. That can leave one cell's modulus a fifth too high. The moduli are Voigt's averages, an upper bound. Neighbours are counted within 0.4 Å of the sum of their covalent radii but not across four-membered rings, and their means are over the atoms. The mean bond length averages each kind of bond's median. The formation energy is from the elements' crystals and molecules, whose runs had their own cutoff and k-meshes, with no correction. The electrons' responses are plain r²SCAN's. The spectrum is of independent electrons on a finer mesh, with the empty bands raised by HSE06's shift. Tauc's line is fitted where α is 100,000 to 400,000 per cm. The index is at 1550 nm, from that spectrum alone. The index leaves out the defects' absorption, below the Tauc gap or under 0.25 eV in r²SCAN. A nearly gapless cell's index can be a fifth from the others'.", "check_against_measurements": {"summary": "Against measurements on chalcogenide films and glasses, this method's mean error, and its root-mean-square error in a change, were: density 3% low and 4% (32 cases, and 1 with no value); Young's modulus 14% low and 20% (32 cases); index 7% high and 11% (18 cases); dielectric constant κ 4% high and 24% (8 cases, and 2 with no value); Tauc gap 22% low and 29% (27 cases). Over amorphous materials of all sorts, they were 1% high and 2% for 50 bond lengths, and 1% high and 13% for 53 coordination numbers. Between like materials the Tauc gap did no better than predicting no change. There were too few cases to judge dielectric constant κ. No formation energy or thermal conductivity was compared.", "properties": {"density": {"bar": "met", "least_change_taken_as_resolved": "10%"}, "Young's modulus": {"bar": "missed, with an error in a change of 20%, against a bar of 13% and 44% for predicting no change", "least_change_taken_as_resolved": "22%"}, "refractive index": {"bar": "missed, with an error in a change of 11%, against a bar of 3.5% and 22% for predicting no change", "least_change_taken_as_resolved": "13%"}, "mean bond length": {"bar": "missed, with an error in a change of 2.7% among films, against a bar of 2% and 22% for predicting no change", "least_change_taken_as_resolved": "4%"}, "mean coordination number": {"bar": "missed, with an error in a change of 13% (15% among films), against a bar of 10% and 69% for predicting no change", "least_change_taken_as_resolved": "17%"}}, "failed": {"Tauc gap, between like materials": "an error in a change of 29%, against a bar of 9% and 24% for predicting no change"}}, "atoms_in_the_cell": {"As": 24, "Ge": 39, "Se": 37}, "density_g_per_cm3": 4.788, "youngs_modulus_gpa": 33.838, "mean_coordination": 3.04, "mean_bond_length_angstrom": 2.468, "formation_energy_ev_per_atom": -0.064, "bulk_modulus_gpa": 23.339, "shear_modulus_gpa": 13.445, "failures": [], "structure_from_the_learned_potential": {"cubic_cell_side_angstrom": 13.818, "positions_angstrom": {"As": [[12.467, 13.414, 11.307], [9.63, 12.1, 5.554], [2.107, 3.495, 11.965], [12.409, 1.52, 5.813], [1.117, 13.518, 8.554], [10.347, 10.059, 4.43], [2.162, 0.481, 12.52], [6.476, 3.214, 6.766], [10.026, 13.26, 11.077], [2.847, 0.728, 5.405], [7.109, 2.593, 13.418], [12.438, 10.279, 0.183], [2.875, 3.011, 4.417], [13.634, 11.966, 5.069], [0.693, 11.117, 1.178], [4.588, 13.407, 2.188], [7.053, 13.191, 2.281], [12.23, 0.348, 13.62], [9.511, 11.671, 12.899], [2.846, 1.254, 7.806], [11.094, 12.245, 0.878], [6.805, 5.513, 7.637], [1.446, 11.579, 7.027], [6.306, 0.532, 12.301]], "Ge": [[0.643, 13.475, 0.494], [4.672, 2.172, 2.897], [12.604, 3.162, 11.714], [13.246, 6.191, 0.037], [9.238, 8.279, 5.722], [8.056, 6.78, 0.814], [0.501, 0.439, 4.664], [2.214, 7.937, 0.403], [7.653, 8.277, 9.124], [7.837, 1.687, 1.885], [1.7, 11.29, 3.588], [3.482, 10.459, 5.733], [4.87, 5.26, 9.175], [8.829, 10.389, 2.393], [2.551, 6.997, 6.45], [4.938, 0.014, 8.353], [13.169, 9.045, 6.238], [4.519, 11.047, 1.052], [6.295, 2.049, 8.936], [9.525, 5.07, 12.316], [12.971, 11.012, 11.697], [11.201, 2.827, 4.1], [4.276, 4.108, 6.049], [11.094, 4.473, 7.803], [1.607, 9.652, 8.755], [10.189, 11.429, 9.456], [6.854, 8.991, 3.224], [1.538, 10.448, 11.198], [0.28, 5.143, 4.866], [11.244, 6.48, 2.004], [2.32, 12.675, 10.595], [7.281, 6.336, 12.186], [8.641, 2.666, 9.677], [2.521, 10.284, 13.567], [2.964, 5.875, 12.065], [10.162, 6.375, 4.363], [7.396, 12.614, 13.712], [4.299, 0.609, 13.748], [7.57, 11.29, 6.687]], "Se": [[9.778, 8.481, 1.038], [4.306, 7.114, 10.497], [4.535, 9.317, 2.754], [0.641, 3.558, 10.105], [4.708, 6.278, 5.26], [0.426, 3.841, 13.698], [9.877, 8.07, 7.976], [6.312, 10.516, 13.383], [1.549, 9.002, 4.726], [7.044, 6.606, 2.973], [11.635, 9.698, 10.219], [12.785, 4.164, 2.962], [0.671, 7.196, 1.992], [8.499, 8.311, 11.39], [2.875, 4.752, 7.949], [5.126, 3.329, 10.585], [11.609, 5.411, 11.225], [4.036, 6.428, 0.303], [11.141, 12.184, 7.412], [7.775, 10.943, 9.085], [13.422, 3.463, 6.725], [3.764, 8.957, 7.794], [4.211, 2.914, 0.614], [5.826, 12.873, 6.296], [9.684, 4.205, 5.45], [9.271, 2.559, 12.093], [9.622, 4.841, 1.044], [0.231, 7.813, 8.262], [6.811, 3.181, 3.391], [1.192, 1.036, 2.381], [8.542, 5.053, 9.284], [12.28, 6.714, 5.665], [0.953, 7.294, 12.121], [4.626, 12.223, 10.055], [6.85, 9.05, 5.799], [10.138, 1.351, 2.546], [10.624, 2.088, 8.576]]}}, "structure_relaxed_by_dft": {"cubic_cell_side_angstrom": 13.785, "positions_angstrom": {"As": [[12.508, 13.359, 11.263], [9.644, 12.053, 5.459], [2.168, 3.504, 11.998], [12.462, 1.491, 5.831], [1.114, 13.485, 8.696], [10.38, 9.976, 4.4], [2.179, 0.526, 12.529], [6.411, 3.175, 6.757], [10.076, 13.229, 10.979], [2.74, 0.569, 5.292], [7.145, 2.55, 13.442], [12.484, 10.199, 0.147], [2.806, 2.917, 4.429], [12.862, 12.217, 4.151], [0.765, 11.043, 1.163], [4.578, 13.348, 2.224], [7.035, 13.108, 2.313], [12.226, 0.294, 13.581], [9.489, 11.623, 12.77], [2.801, 1.166, 7.697], [11.085, 12.127, 0.817], [6.732, 5.512, 7.501], [1.149, 11.379, 7.395], [6.293, 0.509, 12.318]], "Ge": [[0.693, 13.446, 0.538], [4.687, 2.16, 2.932], [12.599, 3.129, 11.727], [13.157, 6.2, 0.01], [9.202, 8.252, 5.684], [8.091, 6.759, 0.801], [0.37, 0.402, 4.394], [2.158, 7.885, 0.429], [7.639, 8.22, 9.122], [7.836, 1.649, 1.959], [1.301, 11.377, 3.687], [3.146, 10.666, 5.857], [4.865, 5.3, 9.13], [8.892, 10.357, 2.346], [2.525, 7.002, 6.468], [4.924, 13.772, 8.292], [13.096, 9.408, 6.5], [4.518, 11.03, 1.012], [6.271, 2.013, 8.93], [9.505, 4.981, 12.307], [13.0, 10.94, 11.623], [11.131, 2.735, 4.169], [4.171, 4.002, 6.1], [11.129, 4.497, 7.769], [1.848, 9.549, 8.874], [10.227, 11.396, 9.334], [6.797, 9.039, 3.137], [1.637, 10.447, 11.216], [0.231, 5.224, 4.812], [11.264, 6.345, 2.096], [2.412, 12.688, 10.656], [7.249, 6.269, 12.158], [8.613, 2.671, 9.624], [2.576, 10.184, 13.52], [3.028, 5.906, 12.043], [10.157, 6.327, 4.41], [7.391, 12.53, 13.69], [4.304, 0.666, 0.001], [7.606, 11.275, 6.645]], "Se": [[9.825, 8.443, 1.018], [4.381, 7.169, 10.486], [4.447, 9.382, 2.818], [0.699, 3.432, 10.122], [4.763, 6.147, 5.305], [0.472, 3.858, 13.712], [9.845, 8.008, 7.939], [6.346, 10.388, 13.391], [1.337, 9.124, 4.832], [6.995, 6.636, 2.925], [11.717, 9.665, 10.044], [12.658, 4.119, 2.974], [0.578, 7.234, 2.011], [8.532, 8.212, 11.379], [2.811, 4.798, 7.981], [5.114, 3.369, 10.546], [11.597, 5.388, 11.244], [4.065, 6.484, 0.342], [11.171, 12.202, 7.307], [7.817, 10.918, 9.034], [13.399, 3.502, 6.7], [3.878, 8.854, 7.709], [4.232, 2.983, 0.662], [5.956, 12.955, 6.24], [9.671, 4.156, 5.528], [9.261, 2.473, 12.052], [9.585, 4.739, 1.059], [0.348, 7.814, 8.311], [6.831, 3.231, 3.395], [1.247, 1.245, 2.251], [8.478, 5.035, 9.265], [12.301, 6.905, 5.475], [0.95, 7.252, 12.082], [4.672, 12.175, 10.027], [6.838, 9.047, 5.748], [10.123, 1.211, 2.606], [10.629, 2.108, 8.544]]}}, "run_times": ["melt and quench on a learned NEP in LAMMPS, and an anneal on PET-MAD-S 1.6, 6 runs (100 atoms): 1,616 to 1,730 s each on 4 vCPUs (AMD EPYC).", "r²SCAN+rVV10 relaxation in VASP, 6 runs (100 atoms): 776 to 1,259 s each on 16 vCPUs (AMD EPYC, Intel Xeon).", "r²SCAN response to a field in VASP, 4 runs (100 atoms): 1,705 to 5,195 s each on 16 vCPUs (AMD EPYC, Intel Xeon).", "r²SCAN+rVV10 force constants in VASP, 4 runs (100 atoms): 353 to 937 s each on 16 vCPUs (AMD EPYC, Intel Xeon).", "r²SCAN+rVV10 elastic constants in VASP, 5 runs (100 atoms): 860 to 1,208 s each on 16 vCPUs (AMD EPYC, Intel Xeon).", "HSE06 levels in VASP, 4 runs (100 atoms): 171 to 210 s each on 16 vCPUs (AMD EPYC).", "r²SCAN optical spectrum in VASP, 4 runs (100 atoms): 552 to 599 s each on 16 vCPUs (AMD EPYC).", "r²SCAN+rVV10 elastic constants in VASP, with no result: 1,540 s on 16 vCPUs (AMD EPYC)."]}